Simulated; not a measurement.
{"formula": "Cs2PaPu2Se6", "space_group": "C2/m", "property": "Bader charges", "method": {"name": "r²SCAN+rVV10, with Bader's analysis of the density", "program": "our DFT code", "known_error": "In our tests on over 100 crystals, our DFT code's and VASP's mean charges of an element differed by 0.01 e in the median, and by about 0.3 e at most, in perchlorates, where our DFT code's match a calculation with all the electrons."}, "notes": ["A Bader charge is not an oxidation state: in a salt it's usually smaller, and in an alloy it also counts how the atoms share the space.", "Our own script averages the atoms' charges, and gives any maximum of the density on a bond between two like atoms of a non-metal or metalloid to those atoms.", "The values leave out spin–orbit coupling.", "The remaining notes are on the crystal's structure and ground state.", "Few compounds of Pa have been made, so a missing competing phase is likelier than usual.", "A partly filled 5f shell has several states in r²SCAN, and a calculation can end in one that is up to 0.1 eV per atom above the lowest, with another gap and another ranking of the magnetic orders.", "The ground state's moments on protactinium and plutonium are the spins alone, without the orbital moments that spin–orbit coupling brings. The real moments on protactinium and plutonium, and their order, may be quite different, or they may vanish.", "r²SCAN puts the filled 5f levels of protactinium and plutonium too high and the empty ones too low, so the real gap may be much wider than r²SCAN's.", "r²SCAN+rVV10 can choose the wrong magnetic order, or give one to a crystal that really has none."], "caution": "The crystal's structure or ground state is in some doubt; see the notes after the results.", "structure": {"cell": {"a": 7.412, "b": 12.733, "c": 8.799, "beta": 106.48}, "sites": [["Cs", "4g", 0, 0.1688, 0], ["Pa", "2c", 0, 0, 0.5], ["Pu", "4h", 0, 0.3337, 0.5], ["Se", "4i", 0.2632, 0, 0.3154], ["Se", "8j", 0.2259, 0.1634, 0.6851]], "relaxed_in": "r²SCAN+rVV10", "starting_structure": "a calculated one from the Alexandria database"}, "values": {"mean_charges_e": {"Cs": 0.8, "Pa": 2.11, "Pu": 1.74, "Se": -1.2}, "mean_basin_volumes_Å3": {"Cs": 39.2, "Pa": 21.5, "Pu": 21.9, "Se": 38.6}}, "ground_state": {"method": "r²SCAN+rVV10", "program": "our DFT code", "energy_above_hull_meV_per_atom": 10, "magnetic_order": "antiferromagnetic"}, "notes_on_the_results": {"notes": ["The basins leave out 6% of the cell, where the density is under 0.001 electrons per bohr³.", "The remaining notes are on the crystal's structure and ground state.", "The ground state's band edges weren't searched for again with spin–orbit coupling, so its gap with that may be too wide."]}, "run_times": {"this_property": ["Our DFT code, r²SCAN+rVV10 single point with Bader charges (22 atoms, 54 k-points, spin-polarised): 3.4 min on 16 vCPUs (Intel Xeon)."]}}